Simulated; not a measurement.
{"formula": "ZnPt2Se3", "space_group": "P-3m1", "property": "electric field gradients and quadrupole couplings", "method": {"name": "r²SCAN", "program": "dft", "known_error": "In our tests on 74 crystals, 83 quadrupole couplings of various elements lay typically 10% from the measured ones, and within 25% four times in five, though small ones can be far off."}, "notes": ["The gradients are for atoms at rest. Vzz is the tensor's principal value of largest size. A coupling is the size of eQVzz/h, for the isotope's tabulated quadrupole moment Q (Stone, IAEA, INDC(NDS)-0833, 2021). A site's number counts its element's sites in the structure's order.", "Spin–orbit coupling is left out, which can move the gradients at and beside Pt. In our tests it moved some heavy elements' by next to nothing, and Bi's in Bi₂Se₃ by over half."], "caution": "Some of these results are doubtful; see the notes after them.", "values": {"sites": {"Zn": {"Vzz_1e21_V_per_m2": -1.59, "asymmetry": 0.0, "Vzz_axis": "along c", "isotope": "67Zn", "quadrupole_coupling_size_MHz": 4.68, "highest_NQR_line_MHz": 1.4}, "Pt1": {"Vzz_1e21_V_per_m2": null}, "Pt2": {"Vzz_1e21_V_per_m2": null}, "Se": {"Vzz_1e21_V_per_m2": -7.49, "asymmetry": 0.21}}}, "structure": {"cell": {"a": 7.399, "c": 5.007}, "sites": [["Zn", "2d", "1/3", "2/3", 0.3243], ["Pt", "1a", 0, 0, 0], ["Pt", "3e", 0.5, 0, 0], ["Se", "6i", 0.1741, 0.8259, 0.7427]], "relaxed_in": "r²SCAN", "starting_structure": "a calculated one from the Alexandria database"}, "ground_state": {"method": "r²SCAN", "program": "dft", "energy_above_hull_meV_per_atom": 102, "magnetic_order": "none"}, "notes_on_the_results": {"notes": ["In 10²¹ V/m², Vzz comes out as +4.22 (asymmetry 0.00) at Pt1 and +20.7 (asymmetry 0.15) at Pt2. That isn't given as a value, since it's what is left of large parts that cancel, on which our codes have disagreed.", "At Se, a coarser mesh of k-points may change the gradient by up to a quarter, or by 0.04 × 10²¹ V/m² where it is small."]}, "run_times": {"this_property": ["r²SCAN single point with electric field gradients (12 atoms, 975 k-points): 10 s on 16 vCPUs (AMD EPYC).", "r²SCAN single point with electric field gradients (12 atoms, 480 k-points): 39 s on 4 vCPUs (Intel Xeon).", "Together these used 5.3 vCPU-minutes."]}}